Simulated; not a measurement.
{"formula": "KPbTiCl6", "space_group": "Cc", "property": "relaxed structure and formation energy", "method": {"name": "r²SCAN+U+rVV10 (U = 1.4 eV on Ti)", "program": "dft", "known_error": "On oxides and halides with a U in our tests, it missed measured formation enthalpies by 0.03 eV per atom and volumes by 2% on average. Its competing phases and elements may have used any of our builds. Put on one zero, their energies agreed within 0.13 meV per atom in nine of ten, but about one magnetic run in fifty ended in another state."}, "notes": ["A learned potential took the relaxation's first steps, and DFT finished it. No distortion of lower symmetry was looked for, except any that an order of spins or orbitals brings, so the crystal may be unstable against one.", "The values with spin–orbit coupling rest on a further run, with no atom moved and the spins started along c. All the others leave it out. In our tests on four compounds of Pb, formation energies lay 0.12 eV per atom below measured enthalpies on average without the coupling, and 0.03 below with it.", "The hull is built from a list of measured and predicted phases of these elements, in the same method. Most of those were relaxed by a learned potential and then loosely by DFT, which in a few left the potential's cell as it was.", "The energies of the metals with a U, and of O₂, F₂ and Cl₂, each have a shift that is fitted to measured formation enthalpies.", "A label such as Cl1 counts that element's sites, in the structure's order.", "The formation energy is relative to bcc K, fcc Pb, Ti's fitted energy and Cl₂'s fitted energy.", "Our list of phases has no other structure of this formula, so none was compared.", "In our tests on five chlorides and bromides, the gap in r²SCAN with a U was up to 1.5 eV too narrow.", "r²SCAN+U+rVV10 can choose the wrong magnetic order, or give one to a crystal that really has none.", "A U can give moments to a compound with one d electron that really has none, as it does the metal SrVO₃, and VO₂, whose ions really pair.", "With a U, an order of the d orbitals can distort a crystal far more than it really does."], "caution": "Some of these results are doubtful; see the notes after them.", "values": {"formation_energy_eV_per_atom": -1.81, "energy_above_hull_meV_per_atom": 14, "band_gap_eV": 1.78, "gap_is_direct": false, "least_direct_gap_eV": 1.8, "density_g_per_cm3": 3.63, "volume_Å3_per_atom": 25.77, "magnetic_order": "ferromagnetic", "kind_of_order_is_decided_in_this_method": false, "net_moment_μB_per_formula_unit": 1.0, "formation_energy_with_spin_orbit_eV_per_atom": -1.776, "band_gap_with_spin_orbit_eV": 1.73, "dimensions_of_bonding": 3, "is_polar": true, "nearest_neighbours_Å": {"Ti–Cl": 2.37, "Pb–Cl": 2.8, "K–Cl": 3.06}, "neighbours": {"K": "12 Cl at 3.06 to 3.92 Å [distorted KCl₁₂ cuboctahedron]", "Pb": "6 Cl at 2.80 to 3.09 Å", "Ti": "6 Cl at 2.37 to 2.47 Å [TiCl₆ octahedron, angles 85 to 96°]", "Cl1, Cl2 and Cl3": "1 Ti at 2.37 to 2.45 Å, 1 Pb at 2.95 to 3.09 Å and 2 K at 3.34 to 3.66 Å", "Cl4 and Cl5": "1 Ti at 2.47 Å, 1 Pb at 2.80 to 2.85 Å and 2 K (1 at 3.06 to 3.07 and 1 at 3.83 Å)", "Cl6": "1 Ti at 2.42 Å, 1 Pb at 2.91 Å and 1 K at 3.08 Å"}, "shortest_distances_of_other_pairs_Å": {"Pb–Ti": 3.98}, "lowest_mixture_of_other_formulas": [{"formula": "K3TiCl6", "space_group": "P2_1/c", "share_of_atoms": 0.37, "formation_energy_eV_per_atom": -2.157, "structure_is_from": "the Materials Project"}, {"formula": "PbCl2", "space_group": "Pnma", "share_of_atoms": 0.333, "formation_energy_eV_per_atom": -1.389, "structure_is_from": "the Materials Project"}, {"formula": "TiCl3", "space_group": "P-1", "share_of_atoms": 0.296, "formation_energy_eV_per_atom": -1.898, "structure_is_from": "the Materials Project"}], "energy_above_that_mixture_meV_per_atom": 14}, "structure": {"cell": {"a": 6.97, "b": 11.838, "c": 11.243, "beta": 90.61}, "sites": [["K", "4a", 0, 0, 0], ["Pb", "4a", 0.0047, 0.3274, 0.2003], ["Ti", "4a", 0.4986, 0.1647, 0.1534], ["Cl", "4a", 0.0762, 0.1724, 0.767], ["Cl", "4a", 0.2099, 0.1179, 0.2644], ["Cl", "4a", 0.2129, 0.4624, 0.7638], ["Cl", "4a", 0.2696, 0.2808, 0.5253], ["Cl", "4a", 0.2795, 0.2779, 0.0274], ["Cl", "4a", 0.4401, 0.0041, 0.0246]], "relaxed_in": "r²SCAN+U+rVV10 (U = 1.4 eV on Ti)", "before_relaxation": {"source": "a calculated one from the Alexandria database", "space_group": "P-31c", "cell": {"a": 7.098, "c": 13.105}, "sites": [["K", "2b", 0, 0, 0], ["Pb", "2c", "1/3", "2/3", 0.25], ["Ti", "2d", "2/3", "1/3", 0.25], ["Cl", "12i", 0.0486, 0.391, 0.6412]]}}, "notes_on_the_results": {"notes": ["Another state ties with parallel spins, which are shown by convention.", "The lowest orders that were compared lie within 1 meV per magnetic atom of each other, so in this method the crystal would order only below about 10 K, if at all, unless other pairs of spins couple more strongly.", "The crystal's relaxation moved far from the starting structure.", "The crystal's relaxation began in space group P-31c with 18 atoms in the primitive cell, and didn't keep that symmetry.", "Through its 6 Cl, Pb shares edges with 3 Ti. Through its 6 Cl, Ti shares edges with 3 Pb. That count leaves out K.", "The magnetic order is undecided, since the lowest states are too close to rank with confidence.", "The gap depends on the order: in r²SCAN+U+rVV10 and on the same k-points, another state, with opposed spins and no net moment, has a gap that is 0.07 eV wider.", "Occupations of the d shells' natural orbitals, out of 1 for each spin, with U = 1.4 eV on Ti: Ti, majority 0.99, 0.28, 0.22, 0.11, 0.10 and minority 0.24, 0.21, 0.09 × 2, 0.06.", "The electrons with a U may settle in several states, and this is the lowest that a search found in this cell. The orbitals with a U have less symmetry than the starting structure, and the atoms were free to follow.", "The band gap is indirect, from a point near k = (0.52, 0, 0.1) to a point near k = (0.29, 0.01, 0.21). At their nearest, the two edges' k-points lie 0.22 Å⁻¹ apart. Both edges of the gap belong to the majority spin. The least direct gap within one spin lies at a point near k = (0.45, 0, 0.13). Here k is in the reciprocal axes of the conventional cell."]}, "run_times": {"relaxation_and_ground_state": ["The learned potential PET-MAD, first guess at the structure, which DFT may not use (18 atoms): 12 s on 4 vCPUs (Intel Xeon).", "r²SCAN+U+rVV10 single point (18 atoms, 32 k-points, spin-polarised): 2.1 min on 4 vCPUs (Intel Xeon).", "r²SCAN+U+rVV10 search for the lowest filling of the orbitals, 3 runs (18 atoms, spin-polarised, light settings): from 62 s (12 k-points) to 14 min (2×2×2 k-mesh) on 4 vCPUs (Intel Xeon), summing to 24 min.", "r²SCAN+U+rVV10 single point, 10 runs (18 atoms): from 15 s (24 k-points, light settings) to 2.2 min (32 k-points, spin-polarised) on 4 vCPUs (Intel Xeon), summing to 9.9 min.", "r²SCAN+U+rVV10 single point, 21 runs (spin-polarised): from 11 s (18 atoms, 24 k-points, light settings) to 2.8 min (18 atoms, 75 k-points, light settings) on 16 vCPUs (Intel Xeon), summing to 19 min.", "r²SCAN+U+rVV10 relaxation, 6 runs (18 atoms, spin-polarised): from 18 s (32 k-points, 6 steps) to 1.8 min (16 k-points, 15 steps) on 16 vCPUs, summing to 4.3 min.", "r²SCAN+U+rVV10 single point with band energies, 4 runs (18 atoms, spin-polarised): from 21 s (18 k-points, bands at 20 k-points) to 2.0 min (96 k-points, bands at 34 k-points) on 16 vCPUs (Intel Xeon), summing to 5.3 min.", "r²SCAN+U+rVV10+SOC single point with band energies (18 atoms, 18 k-points, bands at 20 k-points): 54 s on 16 vCPUs (Intel Xeon).", "Together these used 10 vCPU-hours."]}}